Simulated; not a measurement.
{"formula": "SrAl2O4", "space_group": "P2_1", "property": "relaxed structure and ground state", "method": {"name": "optB86b-vdW", "program": "VASP 6.6.1", "in_general": "The crystal is relaxed with density functional theory in VASP, a plane-wave PAW code, using optB86b-vdW, a nonlocal van der Waals functional, with spin. DFT starts from a learned potential's guess (PET-MAD or PET-OMat) where that lies near the starting structure, and from the starting structure too where the guess goes far. A few collinear magnetic orders are tried wherever a moment survives, and the relaxation keeps the starting symmetry unless such an order lowers it. All this is at 0 K, for perfectly ordered crystals, without zero-point energy, spin–orbit coupling or a Hubbard U. VASP gives the energies, forces and stresses, and our own optimiser moves the atoms and the cell, with the stress corrected for the finite cutoff."}, "structure": {"cell": {"a": 5.19, "b": 8.817, "c": 8.423, "beta": 93.59}, "sites": [["Sr", "2a", 0.1971, 0, 0.0324], ["Sr", "2a", 0.2514, 0.9922, 0.4912], ["Al", "2a", 0.1954, 0.3233, 0.3215], ["Al", "2a", 0.222, 0.326, 0.71], ["Al", "2a", 0.2704, 0.6554, 0.2004], ["Al", "2a", 0.2917, 0.6634, 0.8093], ["O", "2a", 0.062, 0.2029, 0.8358], ["O", "2a", 0.105, 0.8318, 0.7923], ["O", "2a", 0.1003, 0.5121, 0.7301], ["O", "2a", 0.1116, 0.2717, 0.5153], ["O", "2a", 0.3383, 0.5044, 0.3333], ["O", "2a", 0.3577, 0.6033, 0.0085], ["O", "2a", 0.4038, 0.1768, 0.269], ["O", "2a", 0.4362, 0.8238, 0.2646]], "relaxed_in": "optB86b-vdW", "starting_structure": "a measured one from the Crystallography Open Database", "before_relaxation": {"space_group": "P2_1", "cell": {"a": 5.163, "b": 8.816, "c": 8.447, "beta": 93.42}, "sites": [["Sr", "2a", 0.202, 0, 0.0292], ["Sr", "2a", 0.2507, 0.9929, 0.4905], ["Al", "2a", 0.2025, 0.3222, 0.3191], ["Al", "2a", 0.2236, 0.3244, 0.7087], ["Al", "2a", 0.2713, 0.6535, 0.2003], ["Al", "2a", 0.2842, 0.6615, 0.8105], ["O", "2a", 0.064, 0.1959, 0.826], ["O", "2a", 0.094, 0.8239, 0.794], ["O", "2a", 0.102, 0.5089, 0.735], ["O", "2a", 0.124, 0.2739, 0.513], ["O", "2a", 0.345, 0.4999, 0.327], ["O", "2a", 0.349, 0.6049, 0.01], ["O", "2a", 0.411, 0.1769, 0.264], ["O", "2a", 0.436, 0.8189, 0.265]]}}, "values": {"volume_Å3_per_atom": 13.74, "density_g_per_cm3": 3.55, "formation_energy_eV_per_atom": -3.23, "band_gap_eV": 4.28, "least_direct_gap_eV": 4.35, "magnetic_order": "none"}, "measured": ["Measured at an unlisted temperature: a = 5.163 Å, b = 8.816 Å, c = 8.447 Å and β = 93.42° (Zeitschrift für anorganische und allgemeine Chemie, 1981; COD 2002284). The relaxed volume is 0.2% larger. In the measured cell, the relaxed fractional coordinates put every atom within 0.10 Å of its measured place."], "notes_on_the_results": {"notes": ["Relaxed SrAl₂O₄: space group P2_1, 28 atoms in the primitive cell, 13.74 Å³ per atom, 3.55 g/cm³", "Neighbours: Sr1 has 8 O at 2.51 to 3.18 Å [2 more O at 3.60 to 3.67 Å]. Sr2 has 7 O (6 at 2.52 to 2.71 and 1 at 3.04 Å) [1 more O at 3.48 Å]. Al1, Al2, Al3 and Al4 have 4 O at 1.75 to 1.78 Å [AlO₄ tetrahedron, angles 102 to 116°]. O1, O2 and O6 have 2 Al at 1.76 to 1.78 Å (118 to 138° apart) and 2 Sr (1 at 2.51 to 2.53 and 1 at 3.02 to 3.18 Å). O3, O4, O7 and O8 have 2 Al at 1.75 to 1.78 Å (120 to 137° apart) and 2 Sr at 2.53 to 2.73 Å. O5 has 2 Al at 1.76 Å (126° apart) and 1 Sr at 2.52 Å. The shortest Al–Al distance is 3.04 Å, Sr–Al 3.23 Å and Sr–Sr 3.86 Å.", "Formation energy: −3.230 eV per atom, from fcc Sr (space group Fm-3m), fcc Al (space group Fm-3m) and O₂ molecules.", "Magnetism: no moments survive from a start with parallel spins.", "Band gap (optB86b-vdW): 4.28 eV, indirect, from the zone-boundary point k = (0.5, 0, 0) to Γ. The least direct gap is 4.35 eV, at Γ. Here k is in the reciprocal axes of the conventional cell."]}, "run_times": {"this_calculation": ["The learned potential PET-MAD, first guess at the structure, which DFT may not use (28 atoms): 14 s on 4 vCPUs (Intel Xeon).", "VASP, optB86b-vdW single point, 2 runs (28 atoms): 3.1 min (54 k-points) and 4.1 min (12 k-points, spin-polarised, light settings) on 32 vCPUs (AMD EPYC).", "The learned potential PET-OMat, finite-difference Hessian to precondition DFT's relaxation (28 atoms): 18 s on 4 vCPUs (AMD EPYC).", "VASP, optB86b-vdW relaxation (28 atoms, 12 k-points, 6 steps): 5.0 min on 32 vCPUs (AMD EPYC).", "VASP, optB86b-vdW single point with band energies (28 atoms, 24 k-points, bands at 87 k-points): 7.9 min on 32 vCPUs (AMD EPYC).", "Together these used 11 vCPU-hours."]}}